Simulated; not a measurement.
{"formula": "Ba3Cu2Au4", "space_group": "C2/m", "property": "plasma frequency and Fermi velocity", "method": {"name": "r²SCAN", "program": "The DFT code and BoltzTraP2 26.3.1", "known_error": "In our tests on 28 metals, its plasma frequencies missed the measured ones by 13% in the median and were mostly too high, most of all in the magnets Fe and FeSn, at 1.7 and 2.6 times the measured."}, "notes": ["BoltzTraP2 interpolated the bands from 1662 irreducible k-points. The sums over the Fermi surface are at 300 K, without spin–orbit coupling. The plasma frequency is Drude's, unscreened. All electrons are taken to have one mean free path λ, which isn't calculated. Correlations that make electrons heavier are left out."], "values": {"plasma_frequency_eV": 3.88, "rms_fermi_velocity_1e5_m_per_s": 7.1, "resistivity_times_mean_free_path_1e-16_ohm_m2": 24.0, "lowest_plasma_frequency_eV": 3.02, "highest_plasma_frequency_eV": 4.27, "resistivity_times_mean_free_path_along_best_axis_1e-16_ohm_m2": 20.3, "resistivity_times_mean_free_path_along_worst_axis_1e-16_ohm_m2": 36.8}, "structure": {"cell": {"a": 11.869, "b": 4.642, "c": 9.174, "beta": 104.74}, "sites": [["Ba", "2a", 0, 0, 0], ["Ba", "4i", 0.3355, 0, 0.3329], ["Cu", "4i", 0.3897, 0, 0.7164], ["Au", "4i", 0.0622, 0, 0.381], ["Au", "4i", 0.2849, 0, 0.9311]], "relaxed_in": "r²SCAN", "starting_structure": "a calculated one from the Alexandria database"}, "ground_state": {"method": "r²SCAN", "program": "dft", "energy_above_hull_meV_per_atom": 28, "magnetic_order": "none"}, "notes_on_the_results": {"notes": ["The plasma frequency is 4.27 eV at 12° from [10−1], 4.24 along b and 3.02 at 3° from [101], with a root mean square of 3.88. On their own k-mesh, these sums have 0.31 states per eV and atom at the Fermi level.", "The resistivity times λ is 20.3 × 10⁻¹⁶ Ω m² at 11° from [10−1], 20.6 along b and 36.8 at 4° from [101], with a harmonic mean of 24.0."]}, "run_times": {"this_property": ["r²SCAN single point with band energies, 8 runs (9 atoms, 200 k-points): from 14 s (bands at 86 k-points) to 38 s (bands at 831 k-points) on 16 vCPUs (AMD EPYC), summing to 3.6 min.", "BoltzTraP2, band interpolation and Boltzmann transport, 4 runs (9 atoms): from 4 s (6 bands, 86 irreducible k-points) to 13 s (6 bands, 1,662 irreducible k-points) on 4 vCPUs (AMD EPYC), summing to 28 s.", "Together these used 60 vCPU-minutes."]}}